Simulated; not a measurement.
{"formula": "ZrMn3", "space_group": "R-3m", "property": "magnetic moments under pressure", "method": {"name": "r²SCAN, from cells of slightly less and more volume with the shape and atoms relaxed, at 0 K", "program": "dft", "known_error": "In our tests of r²SCAN on three strongly magnetic metals, the net moment's fall with pressure was within 12% of the measured one in two of them, but three times too small in YFe₂, and in 29 crystals whose d ln m/d ln V was 1 or more, another meta-GGA found no magnetic order in half, and typically differed by a factor of two in the rest."}, "notes": ["r²SCAN can give V, Cr or Mn moments that are too large, or that the real metal lacks, and may then make it far too soft. In one test, on ten metals in which a third or more of the atoms were of those elements and had at least 1 μB, three bulk moduli were 24 to 43% below the measured ones, and the rest within 18%.", "The remaining notes are on the crystal's structure and ground state.", "r²SCAN can give a metal moments that are too large, or that the real one lacks, and can choose the wrong order.", "r²SCAN's large moments on Mn made several metals' volumes over 5% too large in our tests."], "caution": "The crystal's structure or ground state is in some doubt; see the notes after the results.", "values": {"log_moment_slope_with_log_volume": 1.16, "hydrostatic_bulk_modulus_GPa": 80.1}, "structure": {"cell": {"a": 5.199, "c": 24.655}, "sites": [["Zr", "3a", 0, 0, 0], ["Zr", "6c", 0, 0, 0.1393], ["Mn", "3b", 0, 0, 0.5], ["Mn", "6c", 0, 0, 0.3364], ["Mn", "18h", 0.1623, 0.8377, 0.249]], "relaxed_in": "r²SCAN", "starting_structure": "a calculated one from the Alexandria database"}, "ground_state": {"method": "r²SCAN", "program": "dft", "energy_above_hull_meV_per_atom": 49, "magnetic_order": "antiferromagnetic"}, "notes_on_the_results": {"notes": ["With 2% less and more volume (steps of 0.02 in ln V), and the shape and atoms relaxed, in the same magnetic order, the pressure changes by +1.66 and −1.54 GPa, which is a bulk modulus of 80.1 GPa. Each 1% of volume changes a by 0.35% and c by 0.31%.", "The integral of the spin density's size, which is 2.71 μB per atom, changes by −2.38% when squeezed and by +2.26% when stretched, so d ln m/d ln V is 1.16.", "The remaining notes are on the crystal's structure and ground state.", "In its magnetic order, a distortion strains the crystal by up to 1.2% and shifts atoms by up to 0.09 Å, which is averaged out in the structure that is given."]}, "run_times": {"this_property": ["r²SCAN relaxation in a fixed cell, 7 runs (24 atoms, 240 k-points, spin-polarised): from 57 s (1 step) to 8.9 min (5 steps) on 16 vCPUs, summing to 36 min."]}}